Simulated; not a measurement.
{"material": "GaN with Ca on 25% of the cation sites and Nb on 12.5% of the cation sites, stress-free", "series": ["GaN with 12 X on cation sites and 6 Nb on cation sites, in a cell of 48 formula units, stress-free: the element X changes", "GaN with 2n Ca on cation sites and n Nb on cation sites, in a cell of 48 formula units, stress-free: the number n changes", "GaN with 12 Ca on cation sites and 6 X on cation sites, in a cell of 48 formula units, stress-free: the element X changes"], "method": "Plane-wave PAW DFT in our DFT code, with static nuclei, in a neutral periodic cell of 48 formula units, Ga30Ca12Nb6N48. Structures were searched with the learned potential PET-MAD, which also proposed the steps, and relaxed on r²SCAN+rVV10's forces at the k-point (¼, ¼, ¼). Values in r²SCAN, PBEsol and LDA are each relaxed again in that functional, on its own lattice, and HSE06's are single points on the r²SCAN+rVV10 structures. Energies, gaps and charges are taken on four k-points that include Γ, after a search for lower electronic states, which also tries spin in the main method, and in the others if the gap is narrow. A gap is between the last filled and the first empty level there, a defect's included. The smooth cutoff is centred at 570 eV, or 510 eV in HSE06. The cell's size and c/a are free, and it keeps its hexagonal or cubic shape. The cations are in one fixed quasi-random arrangement. Coordinations are Hoppe's effective ones, with their weighted bond lengths. The layered structure is the wurtzite's own cell, relaxed with each column's mean buckling held at zero, so it needn't be a minimum. Rock salt and zinc blende have a quasi-random arrangement of their own. Two cells' levels are lined up by the mean electrostatic potential at their N atoms. There is no vibrational, surface or interface energy.", "known_errors": ["The checks against measurements give mean differences, for r²SCAN+rVV10 unless another method is named. Our marks were set beforehand. A value's is in brackets, and changes between compositions or stresses have to be within 50% of their size, with 80% going the right way.", "The lattice constant a, against AlScN and GaScN films: 0.8% off on 13 values (mark 1%); the changes are 31% off; 9 of 9 go the right way. This met our marks.", "The ratio c/a, against AlScN, AlBN, GaScN and ZnMgO films: 0.9% off on 20 values (mark 1.5%); the changes are 33% off; 12 of 12 go the right way. This met our marks.", "The HSE06 gap, against AlScN, AlBN, AlYN and ZnMgO films: 12% off on 13 values (mark 10%); the changes are 39% off; 7 of 8 go the right way. This missed our marks.", "The dopant's share past which rock salt is lower than wurtzite, against where it first appears in films: 33% off on 4 values (mark 25%). This missed our marks. It's 49% against 35 to 40% in AlScN, 37% against 58% in ZnMgO, and 19% against 30% in AlCrN.", "Other dopants weren't checked, nor the effects of vacancies or strain.", "VASP's r²SCAN+rVV10 differs by 1% on 7 energies (of 339 meV per formula unit on average).", "In undoped crystals, on 33 energies (of 350 meV per formula unit on average), the differences from the RPA are 3% for r²SCAN+rVV10, 5% for r²SCAN, 9% for PBEsol, 6% for LDA and 4% for HSE06.", "A doped cell's stress-free phases are searched twice, the second time harder. So a lower form may remain.", "Another quasi-random arrangement of the dopants changed 36 energies between phases by 5% on average, and 27 meV per formula unit at most."], "doubts": ["Some of these results are doubtful; see the notes after them."], "energy_over_the_wurtzite_phase_meV_per_formula_unit": {"layered hexagonal (held flat)": {"r²SCAN+rVV10": 211.7, "r²SCAN": 225.5, "PBEsol": 189.6, "LDA": 182.4, "HSE06": 230.3, "methods_agree_on_the_sign": "yes"}, "rock salt": {"r²SCAN+rVV10": 274.3, "PBEsol": 256.3, "LDA": 245.8, "HSE06": 329.1, "methods_agree_on_the_sign": "yes among these, but there is no value in r²SCAN"}, "zinc blende": {"r²SCAN+rVV10": 36.6, "r²SCAN": 38.8, "PBEsol": 37.4, "LDA": 37.0, "HSE06": 44.3, "methods_agree_on_the_sign": "yes"}}, "lowest_of_these": {"r²SCAN+rVV10": "wurtzite", "r²SCAN": "wurtzite", "PBEsol": "wurtzite", "LDA": "wurtzite", "HSE06": "wurtzite"}, "changes": {"from": "GaN, stress-free", "the layered hexagonal (held flat) phase's energy over the wurtzite phase's, in meV per formula unit": {"r²SCAN+rVV10": -278.5, "r²SCAN": -269.9, "PBEsol": -278.5, "LDA": -304.6, "HSE06": -259.4, "methods_agree_on_the_sign": "yes"}, "the rock salt phase's energy over the wurtzite phase's, in meV per formula unit": {"r²SCAN+rVV10": -617.0, "PBEsol": -604.2, "LDA": -634.8, "HSE06": -626.0, "methods_agree_on_the_sign": "yes among these, but there is no value in r²SCAN"}, "the zinc blende phase's energy over the wurtzite phase's, in meV per formula unit": {"r²SCAN+rVV10": 22.9, "r²SCAN": 24.8, "PBEsol": 25.8, "LDA": 26.2, "HSE06": 25.4, "methods_agree_on_the_sign": "yes"}, "the wurtzite phase's gap, in eV": {"r²SCAN+rVV10": -0.8, "r²SCAN": -0.77, "PBEsol": -0.67, "LDA": -0.88, "HSE06": -0.91, "methods_agree_on_the_sign": "yes"}, "the wurtzite phase's last filled and first empty levels, in eV": {"HSE06": [0.36, -0.55]}}, "phases": {"wurtzite": {"search": "PET-MAD relaxed 51 starts, of which 51 kept this phase, and r²SCAN+rVV10 refined 2.", "r²SCAN+rVV10": {"a_A": 3.356, "c_A": 5.399, "c_over_a": 1.609, "mean_u": 0.3842, "least_and_most_buckling_of_a_column_A": [-0.02, 0.83], "volume_per_cation_site_A3": 26.33, "by_element": {"Ga": {"coordination": 3.7, "bond_A": 1.959, "bader_charge_e": 1.62}, "Nb": {"coordination": 3.9, "bond_A": 1.956, "bader_charge_e": 2.33}, "Ca": {"coordination": 3.9, "bond_A": 2.27, "bader_charge_e": 1.45}, "N": {"coordination": 3.4, "bond_A": 1.988, "bader_charge_e": -1.66}}}, "r²SCAN": {"a_A": 3.363, "c_A": 5.426}, "PBEsol": {"a_A": 3.358, "c_A": 5.395}, "LDA": {"a_A": 3.327, "c_A": 5.332}, "gap_eV": {"r²SCAN+rVV10": 1.57, "r²SCAN": 1.59, "PBEsol": 1.22, "LDA": 1.25, "HSE06": 2.35}}, "layered hexagonal (held flat)": {"r²SCAN+rVV10": {"a_A": 3.542, "c_A": 4.614, "c_over_a": 1.303, "mean_u": 0.5, "least_and_most_buckling_of_a_column_A": [0.0, 0.0], "volume_per_cation_site_A3": 25.06, "by_element": {"Ga": {"coordination": 3.9, "bond_A": 2.001, "bader_charge_e": 1.63}, "Nb": {"coordination": 4.0, "bond_A": 1.998, "bader_charge_e": 2.35}, "Ca": {"coordination": 4.8, "bond_A": 2.292, "bader_charge_e": 1.43}, "N": {"coordination": 3.7, "bond_A": 2.038, "bader_charge_e": -1.67}}}, "r²SCAN": {"a_A": 3.548, "c_A": 4.637}, "PBEsol": {"a_A": 3.547, "c_A": 4.594}, "LDA": {"a_A": 3.514, "c_A": 4.547}, "gap_eV": {"r²SCAN+rVV10": 1.37, "r²SCAN": 1.39, "PBEsol": 1.11, "LDA": 1.07, "HSE06": 2.07}, "last_filled_and_first_empty_levels'_shifts_from_the_wurtzite_phase_eV": {"HSE06": [-0.14, -0.42]}}, "rock salt": {"search": "PET-MAD relaxed 59 starts, of which 34 kept this phase, and r²SCAN+rVV10 refined 4.", "r²SCAN+rVV10": {"a_A": 4.522, "volume_per_cation_site_A3": 23.11, "by_element": {"Ga": {"coordination": 4.2, "bond_A": 2.031, "bader_charge_e": 1.61}, "Nb": {"coordination": 4.8, "bond_A": 2.048, "bader_charge_e": 2.43}, "Ca": {"coordination": 5.5, "bond_A": 2.414, "bader_charge_e": 1.46}, "N": {"coordination": 3.9, "bond_A": 2.068, "bader_charge_e": -1.68}}}, "PBEsol": {"a_A": 4.514}, "LDA": {"a_A": 4.468}, "gap_eV": {"r²SCAN+rVV10": 1.99, "PBEsol": 1.6, "LDA": 1.74, "HSE06": 2.75}, "last_filled_and_first_empty_levels'_shifts_from_the_wurtzite_phase_eV": {"HSE06": [-0.34, 0.06]}}, "zinc blende": {"search": "PET-MAD relaxed 51 starts, of which 51 kept this phase, and r²SCAN+rVV10 refined 2.", "r²SCAN+rVV10": {"a_A": 4.713, "volume_per_cation_site_A3": 26.17, "by_element": {"Ga": {"coordination": 3.8, "bond_A": 1.959, "bader_charge_e": 1.6}, "Nb": {"coordination": 3.8, "bond_A": 1.947, "bader_charge_e": 2.31}, "Ca": {"coordination": 3.9, "bond_A": 2.296, "bader_charge_e": 1.45}, "N": {"coordination": 3.3, "bond_A": 1.981, "bader_charge_e": -1.65}}}, "r²SCAN": {"a_A": 4.725}, "PBEsol": {"a_A": 4.714}, "LDA": {"a_A": 4.668}, "gap_eV": {"r²SCAN+rVV10": 1.38, "r²SCAN": 1.39, "PBEsol": 1.08, "LDA": 1.13, "HSE06": 2.12}, "last_filled_and_first_empty_levels'_shifts_from_the_wurtzite_phase_eV": {"HSE06": [-0.02, -0.25]}}}, "r²SCAN+rVV10_structure_of_the_wurtzite_phase": {"cell_A": [[10.067, 0.0, 0.0], [0.0, 11.625, 0.0], [0.0, 0.0, 10.798]], "fractional_positions": {"Ga": "0.9975 0.0101 0.9724; 0.1645 0.2470 0.9861; 0.9877 0.0020 0.5063; 0.1559 0.2575 0.4981; 0.9930 0.1697 0.7471; 0.1585 0.4168 0.7611; 0.9941 0.6679 0.2646; 0.1645 0.9230 0.2620; 0.9926 0.4847 0.5114; 0.9840 0.6608 0.7405; 0.1582 0.9293 0.7557; 0.3392 0.1708 0.2666; 0.5118 0.4158 0.2594; 0.5120 0.2517 0.4921; 0.3396 0.4992 0.0005; 0.5090 0.7406 0.9416; 0.5083 0.9271 0.2798; 0.5022 0.9203 0.7538; 0.8250 0.2468 0.9811; 0.6661 0.1591 0.2640; 0.6720 0.0032 0.5083; 0.8323 0.2505 0.5051; 0.6734 0.1595 0.7476; 0.8286 0.4126 0.7503; 0.6604 0.5013 0.9951; 0.8266 0.9210 0.2676; 0.6857 0.4910 0.5047; 0.8344 0.7537 0.5034; 0.6813 0.6594 0.7515; 0.8360 0.9201 0.7484", "Nb": "0.0007 0.1533 0.2425; 0.1549 0.7523 0.4942; 0.3291 0.1653 0.7350; 0.3349 0.6735 0.2594; 0.3184 0.6682 0.7581; 0.6743 0.6692 0.2542", "Ca": "0.1629 0.4131 0.2321; 0.9953 0.5013 0.9816; 0.1638 0.7626 0.0105; 0.3356 0.0075 0.0134; 0.5005 0.2536 0.0067; 0.3295 0.0084 0.4845; 0.5075 0.4156 0.7528; 0.3286 0.4790 0.4952; 0.5165 0.7441 0.5090; 0.6713 0.9971 0.0034; 0.8322 0.4117 0.2450; 0.8496 0.7520 0.9965", "N": "0.9971 0.9901 0.1943; 0.1666 0.2143 0.1719; 0.9983 0.1597 0.4317; 0.1342 0.4069 0.4397; 0.9991 0.0081 0.6841; 0.1583 0.2525 0.6856; 0.9981 0.1775 0.9309; 0.1890 0.4058 0.9432; 0.9943 0.5306 0.1862; 0.1677 0.7566 0.2295; 0.9941 0.6629 0.4547; 0.1330 0.9086 0.4413; 0.9967 0.4929 0.6966; 0.1671 0.7649 0.6756; 0.0217 0.6728 0.9018; 0.1551 0.9386 0.9284; 0.3344 0.0013 0.2392; 0.5060 0.2489 0.2195; 0.3296 0.2043 0.4425; 0.5334 0.4120 0.4392; 0.3314 0.9984 0.7030; 0.5011 0.2251 0.6764; 0.3186 0.1786 0.9062; 0.4982 0.4348 0.9582; 0.3552 0.5168 0.2035; 0.5023 0.7567 0.2330; 0.3165 0.6723 0.4393; 0.5224 0.9246 0.4536; 0.3063 0.5155 0.7058; 0.4934 0.7353 0.7206; 0.3412 0.6584 0.9393; 0.4951 0.8979 0.9275; 0.6665 0.9997 0.2174; 0.8388 0.2172 0.1768; 0.6769 0.1657 0.4465; 0.8380 0.4075 0.4564; 0.6689 0.9957 0.6904; 0.8337 0.2473 0.6862; 0.6754 0.1716 0.9192; 0.8048 0.4061 0.9319; 0.6520 0.5181 0.1843; 0.8335 0.7600 0.2168; 0.6989 0.6497 0.4294; 0.8337 0.9171 0.4496; 0.6902 0.5102 0.6807; 0.8288 0.7548 0.6833; 0.6668 0.6560 0.9302; 0.8519 0.9280 0.9199"}}, "notes_on_the_results": {"doubts": ["In r²SCAN, the rock salt phase distorted past our own limit of 0.40 Å rms. It ended 0.42 Å rms from that lattice's sites."]}, "run_times": ["one phase's search with PET-MAD, and its r²SCAN+rVV10 relaxations in our DFT code, 6 runs (96 atoms): 190 to 756 s each on 8 vCPUs (AMD EPYC 9755, Intel Xeon, Intel Xeon 6975P-C).", "one route's r²SCAN+rVV10 relaxations and elastic bands in our DFT code, with starts and steps from PET-MAD (96 atoms): 1,185 s on 8 vCPUs (AMD EPYC 9755).", "r²SCAN+rVV10 single points in our DFT code, with a search for lower electronic states and Bader charges (96 atoms): 1,424 s on 8 vCPUs (AMD EPYC 9755).", "the phases, bands and saddle relaxed again in r²SCAN, in our DFT code, with steps from PET-MAD (96 atoms): 912 s on 8 vCPUs (AMD EPYC 9755).", "r²SCAN single points in our DFT code, with a search for lower electronic states (96 atoms): 457 s on 8 vCPUs (AMD EPYC 9755).", "the phases, bands and saddle relaxed again in PBEsol, in our DFT code, with steps from PET-MAD (96 atoms): 650 s on 8 vCPUs (AMD EPYC 9755).", "PBEsol single points in our DFT code, with a search for lower electronic states (96 atoms): 143 s on 8 vCPUs (AMD EPYC 9755).", "the phases, bands and saddle relaxed again in LDA, in our DFT code, with steps from PET-MAD (96 atoms): 715 s on 8 vCPUs (AMD EPYC 9755).", "LDA single points in our DFT code, with a search for lower electronic states (96 atoms): 123 s on 8 vCPUs (AMD EPYC 9755).", "HSE06 single points in our DFT code, with a search for lower electronic states (96 atoms): 111 s on one H100."]}